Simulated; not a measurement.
{"formula": "C15H18ClNO2", "space_group": "P-1", "property": "refractive index and optical absorption", "method": {"name": "r²SCAN+rVV10 by independent particles, moved to HSE06's gap, without excitons, local fields, phonons or spin–orbit coupling", "program": "dft", "known_error": "In our tests on three crystals of molecules or rare-gas atoms the refractive index was 6 to 9% too high, partly because their relaxed cells are denser than the measured ones."}, "notes": ["Local fields, which are strong in a molecule or a molecular ion, would lower the index most along its bonds, and can halve the birefringence, though they hardly changed a carbonate's.", "The onsets rest on HSE06's gap, which is too narrow in such crystals, and leave out excitons, which lower a real edge and so take back much of that error, or reverse it. In our two tests, that gap lay 0.3 and 0.4 eV above the measured edge of absorption.", "Coordinates of k are in the reciprocal axes of the conventional cell.", "The remaining notes are on the crystal's structure and ground state.", "In a crystal of molecules, the gap in r²SCAN+rVV10 was typically 35 to 45% narrower than by G₀W₀ in our tests."], "structure": {"cell": {"a": 5.296, "b": 8.656, "c": 14.479, "alpha": 80.94, "beta": 87.24, "gamma": 89.1}, "sites": [["C", "2i", 0.049, 0.4358, 0.1708], ["C", "2i", 0.0386, 0.0601, 0.6152], ["C", "2i", 0.0491, 0.0098, 0.7199], ["C", "2i", 0.074, 0.5592, 0.6676], ["C", "2i", 0.1188, 0.5176, 0.7619], ["C", "2i", 0.1362, 0.8801, 0.1381], ["C", "2i", 0.1366, 0.3519, 0.3612], ["C", "2i", 0.1828, 0.929, 0.2322], ["C", "2i", 0.2287, 0.8732, 0.3991], ["C", "2i", 0.2629, 0.3468, 0.1986], ["C", "2i", 0.293, 0.807, 0.3083], ["C", "2i", 0.3042, 0.3056, 0.2942], ["C", "2i", 0.3299, 0.7695, -0.0001], ["C", "2i", 0.3701, 0.8062, 0.0972], ["C", "2i", 0.4416, 0.3067, 0.0412], ["H", "2i", -0.0208, 0.7973, 0.1454], ["H", "2i", 0.0124, 0.4691, 0.0977], ["H", "2i", 0.0944, 0.9646, 0.5773], ["H", "2i", 0.077, 0.9833, 0.0898], ["H", "2i", 0.1795, 0.153, 0.5965], ["H", "2i", 0.1716, 0.3221, 0.435], ["H", "2i", 0.2417, 0.785, 0.4614], ["H", "2i", 0.1703, 0.6896, 0.002], ["H", "2i", 0.201, 0.694, 0.3106], ["H", "2i", 0.2834, 0.4482, 0.784], ["H", "2i", 0.3145, 0.0279, 0.2205], ["H", "2i", 0.2784, 0.875, 0.9522], ["H", "2i", 0.3593, 0.9677, 0.4049], ["H", "2i", 0.4189, 0.6979, 0.1428], ["H", "2i", 0.4114, 0.7675, 0.8328], ["H", "2i", 0.4711, 0.2374, 0.3155], ["H", "2i", 0.4954, 0.789, 0.2964], ["H", "2i", 0.5324, 0.884, 0.0954], ["O", "2i", 0.2214, 0.9354, 0.7588], ["O", "2i", 0.2754, 0.3733, 0.9935], ["N", "2i", 0.4413, 0.2936, 0.1366], ["Cl", "2i", 0.2783, 0.4938, 0.5837]], "relaxed_in": "r²SCAN+rVV10", "starting_structure": "a measured one from the Crystallography Open Database"}, "values": {"refractive_index_at_long_wavelengths": 1.72, "electronic_permittivity": 2.95, "refractive_index_at_589_nm": 1.75, "refractive_index_at_589_nm_by_polarisation": {"at 32° from b": 1.56, "at 49° from a": 1.79, "at 38° from c": 1.89}, "birefringence_at_long_wavelengths": 0.292, "birefringence_at_589_nm": 0.332, "abbe_number": 28, "onset_of_direct_absorption_at_1_per_μm_eV": 4.44, "onset_above_band_gap_eV": 0.01, "onset_of_direct_absorption_at_10_per_μm_eV": 4.72, "direct_absorption_at_589_nm_per_μm": 0, "efficiency_of_an_ideal_solar_cell_0.5_μm_thick_by_direct_absorption_percent": 0.0}, "ground_state": {"method": "r²SCAN+rVV10", "program": "dft", "energy_above_hull_meV_per_atom": 168, "magnetic_order": "none"}, "notes_on_the_results": {"notes": ["Every transition is moved up by 0.91 eV, which makes the least direct gap 4.44 eV, as in HSE06. That is also its band gap.", "The transition across r²SCAN+rVV10's least direct gap, at the zone-boundary point k = (0.5, 0, 0.5), is weak: its Kane energy 2|p|²/m is 0.16 eV, as a mean over polarisations. Several states lie at each end, and the Kane energy is summed over those at one end. The first transition at that point whose mean Kane energy is 1 eV or more lies 0.40 eV higher.", "Some polarisation reaches 1 per μm at 4.44 eV, and at 4.76 eV all of them do, a spread of 0.31 eV. The first polarisation lies at 44° from b and the last at 45° from b, 89° apart.", "Up to 11 eV, the mean ε₂, smoothed by 0.1 eV, has peaks of 4.0 at 5.1 eV and 1.9 at 6.3 eV.", "The remaining notes are on the crystal's structure and ground state.", "Its volume ends 8% smaller than in the measured structure from which it began. The calculation leaves out thermal and zero-point expansion."]}, "run_times": {"this_property": ["HSE06 single point with band energies (74 atoms, 8 k-points, bands at 4 k-points): 39 s on 32 vCPUs (AMD EPYC).", "r²SCAN+rVV10 single point with independent-particle optics (74 atoms, 30 k-points, 269 bands, k·p interpolation between the k-points): 1.7 min on 16 vCPUs (Intel Xeon).", "r²SCAN+rVV10 single point with independent-particle optics (74 atoms, 30 k-points, 1 k-point for the optics, 108 empty bands): 67 s on 16 vCPUs (Intel Xeon).", "Together these used 66 vCPU-minutes."]}}